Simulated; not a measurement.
{"formula": "La2Au4Ga3Bi", "space_group": "P-4m2", "property": "optical response and colour of a metal", "method": {"name": "r²SCAN", "program": "dft", "known_error": "In our tests on 21 metals, its reflectance near 633 nm missed the measured one by 4 percentage points in the median, but by 19 to 28 in copper, TiN and AuAl₂, and in an earlier test by 38 in VN."}, "notes": ["The spectrum is that of independent particles, without local fields or spin–orbit coupling. The free electrons' damping isn't calculated, but taken as 0.1 eV. The transitions between bands are smeared by 0.1 eV, and their lifetimes, which would smooth peaks and dips, are left out.", "A reflectance is a flat surface's at normal incidence, and the colour is that of its mirror reflection in daylight. They and ε are means over polarisations. The film is free-standing and has that mean ε, and the sunlight is AM1.5G. The sphere is far smaller than the wavelength, and a value for a range is a mean over photon energy.", "r²SCAN puts the filled d bands of Au too high, so any transitions from them begin too low, in a true metal by some tenths of an eV. r²SCAN misplaces the f levels of La, so the transitions from or to them are unreliable.", "The lowest plasmon is taken as the first energy at which ε₁ rises through zero with an ε₂ under 2, or under 5 if that zero is sharp. The strongest peak of energy loss can lie far higher. Over 8 eV ε₁ often grazes zero, so the plasmon can be many eV wide, and another zero could have counted. Its energy hasn't been tested against measurement."], "values": {"unscreened_plasma_energy_of_free_electrons_eV": 4.38, "least_unscreened_plasma_energy_over_polarisations_eV": 3.49, "polarisation_of_plasmon_and_onset": "across c", "lowest_plasmon_eV": 12.03, "interband_onset_eV": null, "reflectance_percent": {"450 nm": 51, "550 nm": 58, "633 nm": 57, "650 nm": 57}, "permittivity_at_633_nm": {"ε1": -3.6, "ε2": 18}, "interband_ε2": {"0.5 eV": 85, "0.75 eV": 38, "1 eV": 25, "1.25 eV": 26, "1.5 eV": 23, "2 eV": 18, "3 eV": 11, "5 eV": 7.4}, "plasmonic_quality_−ε1/ε2_at_633_nm": 0.2, "colour_CIELAB": {"L*": 80, "a*": -2, "b*": 5, "C*": 6}, "sunlight_absorbed_by_an_opaque_piece_percent": 38, "daylight_through_a_10_nm_film_percent": 26, "width_of_hyperbolic_range_eV": 0.0, "absorption_of_a_small_sphere_in_water_um2_per_um3": {"400 to 700 nm": 19, "700 to 1350 nm": 5.6}, "mean_interband_ε2_from_800_to_2500_nm": 34}, "structure": {"cell": {"a": 4.475, "c": 11.209}, "sites": [["La", "2g", 0, 0.5, 0.2312], ["Au", "1a", 0, 0, 0], ["Au", "1b", 0.5, 0.5, 0], ["Au", "2g", 0, 0.5, 0.659], ["Ga", "1c", 0.5, 0.5, 0.5], ["Ga", "2g", 0, 0.5, 0.8809], ["Bi", "1d", 0, 0, 0.5]], "relaxed_in": "r²SCAN", "starting_structure": "a calculated one from the Alexandria database"}, "ground_state": {"method": "r²SCAN", "program": "dft", "energy_above_hull_meV_per_atom": 67, "magnetic_order": "none"}, "notes_on_the_results": {"notes": ["The free electrons' plasma energy is 4.38 eV (4.8 across c and 3.5 along c). The plasmon is given for light polarised across c, where the crystal conducts best. With the transitions between bands, the lowest plasmon lies at 12.03 eV, where that polarisation's ε₁ rises through zero and ε₂, with the free electrons' part, is 1.1.", "For light polarised across c, the ε₂ of the transitions between bands is already over 1 at 0.3 eV, the lowest energy that is looked at, so no onset is given. A clear window, in which it stays under 1 just above the plasmon, is looked for only where the plasmon lies under 5 eV.", "At 633 nm, by axis, ε is −6.3 + 18i across c and 2.0 + 18i along c. Depending on the polarisation, it reflects 60% across c and 50% along c, a contrast of 10 points.", "The absorption of a small sphere of it in water has no strong, clear peak between 0.5 and 5 eV, but rises to 69 μm² per μm³ by 5 eV. The sphere's plasmon needs ε₁ near −3.5 and a small ε₂.", "From 1.42 eV to 2.49 eV, ε₁ is negative for one polarisation and positive for another, and that is the widest of several such stretches. But to count as hyperbolic it has to be larger in size than ε₂ in both, and no such range is 0.05 eV wide. Within that stretch it comes nearest at 1.56 eV, where ε is −11 + 26i across c and 2.3 + 18i along c."]}, "run_times": {"this_property": ["r²SCAN single point with independent-particle optics (10 atoms, 256 k-points, 128-point k-mesh for the optics, 166 bands, k·p interpolation between the k-points): 2.7 min on 4 vCPUs (AMD EPYC)."]}}